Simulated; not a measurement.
{"formula": "ZrTi5Ir6", "space_group": "Immm", "property": "magnetic ground state among collinear orders", "method": {"name": "r²SCAN", "program": "dft", "known_error": "On metals with no moment on V to Ni or in an f shell in our tests, it told rightly whether a magnet has a net moment or is an antiferromagnet in 4 of 7, gave moments to 7 of 18 that have no magnetic order, and made weak magnets' moments several times too large. Its competing phases and elements may have used any of our builds. Put on one zero, their energies agreed within 0.13 meV per atom in nine of ten, but about one magnetic run in fifty ended in another state."}, "notes": ["The moments are spins alone, and a site's is that within a sphere whose radius is about 0.4 of its atom's shortest bond.", "A label such as Ti2 counts that element's sites, in the structure's order.", "The values with spin–orbit coupling rest on a further run, with no atom moved and the spins started along c. All the others leave it out."], "caution": "Some of these results are doubtful; see the notes after them.", "structure": {"cell": {"a": 4.227, "b": 7.01, "c": 12.382}, "sites": [["Zr", "2a", 0, 0, 0], ["Ti", "2d", 0.5, 0, 0.5], ["Ti", "4i", 0, 0, 0.3177], ["Ti", "4j", 0.5, 0, 0.1534], ["Ir", "4h", 0, 0.2153, 0.5], ["Ir", "8l", 0, 0.2726, 0.169]], "relaxed_in": "r²SCAN", "starting_structure": "a calculated one from the Alexandria database"}, "values": {"magnetic_order": "antiferromagnetic", "kind_of_order_is_decided_in_this_method": true, "net_moment_μB_per_formula_unit": 0.0, "site_moments_μB": {"Zr": [0.25, -0.25], "Ti2": [0.04, -0.04], "Ti3": [0.37, -0.37]}, "with_spin_orbit": {"sizes_of_spin_moments_μB": {"Zr": 0.23, "Ti": {"from": 0.01, "to": 0.32}}}, "without_it_on_the_same_k_points": {"sizes_of_spin_moments_μB": {"Zr": 0.23, "Ti": {"from": 0.01, "to": 0.32}}}, "list_of_orders": [{"order": "the ground state's order (spins opposed in none of the Ti3–Ti3 pairs at 3.83 Å and all at 4.73 Å)", "energy_meV_per_magnetic_atom": -4.7}, {"order": "spins opposed in none of the Ti3–Ti3 pairs at 3.83 Å and half at 4.73 Å (0.3 μB on Ti)", "energy_meV_per_magnetic_atom": -2.1}, {"order": "parallel spins (0.1 μB on Zr and 0.1 μB on Ti)", "energy_meV_per_magnetic_atom": 0}, {"order": "no moments", "energy_meV_per_magnetic_atom": 0.5}]}, "ground_state": {"method": "r²SCAN", "program": "dft", "energy_above_hull_meV_per_atom": 24}, "notes_on_the_results": {"notes": ["By their coarse meshes of k-points, the list's energies can be several meV off.", "Spins are parallel out to 4.23 Å, and opposed in all of the Ti3–Ti3 pairs at 4.74 Å and in all of the Ti3–Zr pairs at 5.54 Å. The spins form alternating (010) layers, 3.5 Å apart. Only some starts reach its moments, and DFT often gives such a metal moments that the real one lacks, so this one's may not be real.", "This is the lowest state found from 12 collinear starts. The list's distances and energies, per magnetic atom, are from rougher runs with fewer k-points, on the structure relaxed from parallel spins. With the two compared states relaxed and with the full k-points, this state lies 5.9 meV per magnetic atom below the state without moments. The atoms that count as magnetic here are all of the Zr and 2/5 of the Ti."]}}